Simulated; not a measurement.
{"formula": "SbICl8", "space_group": "P4_1", "property": "Bader charges", "method": {"name": "r²SCAN+rVV10, with Bader's analysis of the density", "program": "our DFT code", "known_error": "In our tests on over 100 crystals, our DFT code's and VASP's mean charges of an element differed by 0.01 e in the median, and by about 0.3 e at most, in perchlorates, where our DFT code's match a calculation with all the electrons."}, "notes": ["Sites are numbered by element in the order of the structure's list, and are given only where an element's atoms differ by 0.05 e or more.", "A Bader charge is not an oxidation state: in a salt it's usually smaller, and in an alloy it also counts how the atoms share the space.", "Our own script averages the atoms' charges, and gives any maximum of the density on a bond between two like atoms of a non-metal or metalloid to those atoms.", "The values leave out spin–orbit coupling.", "The remaining notes are on the crystal's structure and ground state.", "The gap of a halide in r²SCAN+rVV10 is typically 25 to 35% too narrow, by our tests."], "structure": {"cell": {"a": 6.93, "c": 23.798}, "sites": [["Sb", "4a", -0.0028, 0.248, 0], ["I", "4a", 0.1402, 0.2382, 0.3792], ["Cl", "4a", 0.0621, 0.1985, 0.81], ["Cl", "4a", 0.0602, 0.1109, 0.208], ["Cl", "4a", 0.0898, 0.4655, 0.5464], ["Cl", "4a", 0.1979, 0.7266, 0.8171], ["Cl", "4a", 0.228, 0.4078, 0.9438], ["Cl", "4a", 0.2113, 0.587, 0.1872], ["Cl", "4a", 0.246, 0.7268, 0.4316], ["Cl", "4a", 0.3015, 0.4216, 0.3111]], "relaxed_in": "r²SCAN+rVV10", "starting_structure": "a measured one from the Crystallography Open Database"}, "values": {"mean_charges_e": {"Sb": 2.34, "I": 1.2, "Cl": -0.44}, "charges_of_unlike_sites_e": {"Cl1": -0.49, "Cl2": -0.48, "Cl3": -0.5, "Cl4": -0.47, "Cl5": -0.48, "Cl6": -0.31, "Cl7": -0.51, "Cl8": -0.3}, "mean_basin_volumes_Å3": {"Sb": 12.4, "I": 26.2, "Cl": 30.2}}, "ground_state": {"method": "r²SCAN+rVV10", "program": "our DFT code", "energy_above_hull_meV_per_atom": 0, "magnetic_order": "none"}, "run_times": {"this_property": ["Our DFT code, r²SCAN+rVV10 single point with Bader charges (40 atoms, 32 k-points): 60 s on 16 vCPUs (Intel Xeon)."]}}